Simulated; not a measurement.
{"formula": "Sb3SCl7", "space_group": "Cm", "property": "electric field gradients and quadrupole couplings", "method": {"name": "r²SCAN+rVV10", "program": "dft", "known_error": "In our tests on 74 crystals, 83 quadrupole couplings of various elements lay typically 10% from the measured ones, and within 25% four times in five, though small ones can be far off."}, "notes": ["The gradients are for atoms at rest. Vzz is the tensor's principal value of largest size. A coupling is the size of eQVzz/h, for the isotope's tabulated quadrupole moment Q (Stone, IAEA, INDC(NDS)-0833, 2021). A site's number counts its element's sites in the structure's order.", "Spin–orbit coupling is left out, which can move the gradients at and beside Sb. In our tests it moved some heavy elements' by next to nothing, and Bi's in Bi₂Se₃ by over half.", "The remaining notes are on the crystal's structure and ground state.", "The gap of a halide in r²SCAN+rVV10 is typically 25 to 35% too narrow, by our tests."], "caution": "Some of these results are doubtful; see the notes after them.", "structure": {"cell": {"a": 11.454, "b": 7.798, "c": 9.327, "beta": 126.95}, "sites": [["Sb", "2a", 0, 0, 0], ["Sb", "4b", 0.2319, 0.2453, 0.469], ["S", "2a", 0.0349, 0, 0.2937], ["Cl", "2a", 0.436, 0, 0.6188], ["Cl", "2a", 0.538, 0, 0.3063], ["Cl", "2a", 0.9498, 0, 0.6241], ["Cl", "4b", 0.2511, 0.2628, 0.2286], ["Cl", "4b", 0.3219, 0.2737, 0.8877]], "relaxed_in": "r²SCAN+rVV10", "starting_structure": "a guess, made by putting other elements into a known structure and scaling its cell"}, "values": {"sites": {"Sb1": {"Vzz_1e21_V_per_m2": -23.0, "asymmetry": 0.22, "isotope": "121Sb", "quadrupole_coupling_size_MHz": 301, "highest_NQR_line_MHz": 89.6}, "Sb2": {"Vzz_1e21_V_per_m2": -16.4, "asymmetry": 0.78, "isotope": "121Sb", "quadrupole_coupling_size_MHz": 216, "highest_NQR_line_MHz": 59.2}, "S": {"Vzz_1e21_V_per_m2": -6.12, "asymmetry": 0.82, "isotope": "33S", "quadrupole_coupling_size_MHz": 10.3, "highest_NQR_line_MHz": 5.68}, "Cl1": {"Vzz_1e21_V_per_m2": -12.3, "asymmetry": 0.07, "Vzz_axis": "along c", "isotope": "35Cl", "quadrupole_coupling_size_MHz": 24.3, "highest_NQR_line_MHz": 12.2}, "Cl2": {"Vzz_1e21_V_per_m2": -13.0, "asymmetry": 0.4, "Vzz_axis": "at 89° to its shortest bond (to Sb)", "isotope": "35Cl", "quadrupole_coupling_size_MHz": 25.6, "highest_NQR_line_MHz": 13.2}, "Cl3": {"Vzz_1e21_V_per_m2": -6.27, "asymmetry": 0.04, "Vzz_axis": "along c", "isotope": "35Cl", "quadrupole_coupling_size_MHz": 12.4, "highest_NQR_line_MHz": 6.19}, "Cl4": {"Vzz_1e21_V_per_m2": 20.1, "asymmetry": 0.26, "Vzz_axis": "towards a neighbouring Sb", "isotope": "35Cl", "quadrupole_coupling_size_MHz": 39.7, "highest_NQR_line_MHz": 20.1}, "Cl5": {"Vzz_1e21_V_per_m2": 18.8, "asymmetry": 0.17, "Vzz_axis": "towards a neighbouring Sb", "isotope": "35Cl", "quadrupole_coupling_size_MHz": 37.1, "highest_NQR_line_MHz": 18.7}}}, "ground_state": {"method": "r²SCAN+rVV10", "program": "dft", "energy_above_hull_meV_per_atom": 60, "magnetic_order": "none"}, "notes_on_the_results": {"notes": ["By Löwdin's projections, Cl2's p orbital along the axis of Vzz holds 1.95 electrons, and the two across it 1.72 each on average; Cl4's p orbital along the axis of Vzz holds 1.54 electrons, and the two across it 1.91 each on average; Cl5's p orbital along the axis of Vzz holds 1.57 electrons, and the two across it 1.92 each on average. These counts move charge from anions to cations, so they compare only between sites with like neighbours, and to about 0.03 electron. In our tests such counts followed large changes of a gradient, but not always those of about 10%.", "Where the asymmetry is near 1, Vzz's sign and axis say little."]}, "run_times": {"this_property": ["r²SCAN+rVV10 single point with electric field gradients (11 atoms, 120 k-points): 18 s on 16 vCPUs (Intel Xeon).", "r²SCAN+rVV10 single point (11 atoms, 120 k-points): 22 s on 16 vCPUs (Intel Xeon).", "Together these used 11 vCPU-minutes."]}}